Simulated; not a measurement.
{"formula": "NaNdP4O12", "space_group": "P2_1/c", "property": "orbital make-up of the electronic states", "method": {"name": "r²SCAN, with Löwdin's projections of the states", "program": "our DFT code", "known_error": "In our tests on 61 crystals, our DFT code and VASP agreed within 0.05 eV on a centre and 1 point on a share nine times in ten, but another choice of orbitals often changes a share by 10 to 60% of itself, and typically moves a centre by 0.1 eV, or by 0.3 for an early metal's d and 0.7 for a metal's p."}, "notes": ["Our DFT code projects the states on free atoms' orbitals, made orthogonal by Löwdin's method, and our own script averages over energy, so counts and shares are approximate.", "A shell's centre is the mean energy of the middle 80% of its filled states, over all its element's atoms, and its marks are the means around their 10% and 90% points. Its count includes its share of the bonds, so a formally empty shell has one too.", "What a shell has below the lowest energy that is counted, as in the 2s bands of N, O and F, is left out, so its count can be short.", "Energies are from the valence-band top, and states are counted down to −12 eV. A shell may have gaps between its marks, so its centre is a mean and needn't be a level. Weight in a distant band can pull a mark far out, and the centre too.", "The shares of the highest filled and the lowest empty state are means over any states that are degenerate with them. Those within 0.3 eV can differ, since a flatter band nearby can outweigh that state.", "The d shell of Nd is wide enough to take in part of the neighbours' states, so its weight in the filled states can be too high.", "The remaining notes are on the crystal's structure and ground state.", "Nd is calculated as trivalent, with its 4f electrons held in the core, so their moment and levels are left out. Its PAW file is pslibrary's, regenerated with an added f projector that was set by agreement with VASP.", "The gap in r²SCAN is usually too narrow, but the 4f levels that are left out, above all Pr's and Tb's, can really lie inside a wide gap, and make the real one narrower still."], "caution": "Some of these results are doubtful; see the notes after them.", "values": {"filled_shells": {"Nd 5d": {"electrons_per_atom": 1.1, "centre_eV": -3.34, "lower_mark_eV": -5.5, "upper_mark_eV": -0.8}, "P 3p": {"electrons_per_atom": 1.1, "centre_eV": -5.46, "lower_mark_eV": -9.8, "upper_mark_eV": -1.8}, "O 2p": {"electrons_per_atom": 5.0, "centre_eV": -2.59, "lower_mark_eV": -6.7, "upper_mark_eV": -0.4}}, "shares_within_0.3_eV_of_the_valence_band_top_percent": {"O 2p": 97, "P 3p": 1, "the rest": 2}, "shares_within_0.3_eV_of_the_conduction_band_bottom_percent": {"Nd 5d": 46, "O 2p": 3, "P 3p": 1, "the rest": 49}, "shares_of_the_highest_filled_state_percent": {"O 2p": 97, "P 3p": 1, "the rest": 2}, "shares_of_the_lowest_empty_state_percent": {"Nd 5d": 20, "O 2p": 2, "the rest": 78}}, "structure": {"cell": {"a": 7.22, "b": 13.135, "c": 12.243, "beta": 125.62}, "sites": [["Na", "4e", 0.0645, 0.2215, 0.0652], ["Nd", "4e", 0.4619, 0.2176, 0.9763], ["P", "4e", 0.006, 0.6005, 0.2579], ["P", "4e", 0.1167, 0.6147, 0.7351], ["P", "4e", 0.3393, 0.6283, 0.1944], ["P", "4e", 0.4249, 0.0895, 0.6966], ["O", "4e", 0.0755, 0.5137, 0.7888], ["O", "4e", 0.0891, 0.1455, 0.8988], ["O", "4e", 0.0955, 0.6238, 0.1687], ["O", "4e", 0.19, 0.6071, 0.4051], ["O", "4e", 0.2001, 0.1651, 0.2928], ["O", "4e", 0.2144, 0.6895, 0.8466], ["O", "4e", 0.3033, 0.5801, 0.7116], ["O", "4e", 0.3182, 0.7108, 0.1041], ["O", "4e", 0.3406, 0.1609, 0.5821], ["O", "4e", 0.348, 0.5224, 0.1328], ["O", "4e", 0.3554, 0.1091, 0.7879], ["O", "4e", 0.4769, 0.1331, 0.159]], "relaxed_in": "r²SCAN", "starting_structure": "a measured one from the Crystallography Open Database"}, "ground_state": {"method": "r²SCAN", "program": "our DFT code", "energy_above_hull_meV_per_atom": 0, "magnetic_order_without_4f_moments": "none"}, "notes_on_the_results": {"notes": ["The rest of the states lies in shells that aren't named, such as most elements' outer s, or in no orbital, as between the atoms. At the conduction-band bottom it is so large that the named shells are a poor description. Most metals' empty p shells aren't projected on, so their neighbours' counts and shares take in part of that weight."]}, "run_times": {"this_property": ["Our DFT code, r²SCAN single point with density of states (72 atoms, 36 k-points, 240-point k-mesh for the density of states): 3.4 min on 16 vCPUs (AMD EPYC)."]}}